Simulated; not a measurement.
{"material": "Hf on Ga₂AsP(001)", "family": "semiconductors under one contact", "design": {"semiconductor": "Ga2AsP", "face": "(001)", "contact": "Hf"}, "name": "Hf on Ga₂AsP(001)", "semiconductor": "Ga2AsP", "semiconductor_face": "(001)", "contact": "Hf", "contact_structure": "hcp", "contact_space_group": "P6_3/mmc", "spin": "none, so any magnetic order is left out", "terminating_element": null, "segregated_element": null, "method": "Periodic cells of alternating semiconductor and contact, each with two interfaces and its own orientation of the contact, which takes the strain. The learned potential PET-MAD chose each cell's endings and arrangement. Our DFT code then relaxed all but the semiconductor's middle in r²SCAN (PAW, 480 eV). A barrier joins r²SCAN's Fermi level to the bulk's HSE06 band edges through the electrostatic potential in that middle, with spin–orbit coupling in the valence edge. It and the interface energy are means of the cell's two interfaces. The interface energy is against the bulk semiconductor and the strained contact, whose strain energy is the learned potential's, at the chemical potentials given, which are in the middle of any range that is left free, and against the pure element for any added atoms. That with no reservoir has each cell at the potentials that favour it least, of those that the two crystals allow with the difference between the two mixed elements held as given. A relaxation has settled once its forces are under 0.12 eV/Å and the next step promises under 0.03 eV, or once they are under 0.35 eV/Å and two steps have gained under 0.03 eV.", "check_against_measurements": {"summary": "The calculated electron barriers were compared with 84 published values, for cleanly laid metals and a few silicides on 16 semiconductors, and their difference between two semiconductors under one contact was 0.42 eV off (root mean square), or 0.38 eV without two partly finished cases. Diamond, SiC, GaN and ZnO were then set aside, as their barriers had been 0.6 to 1.2 eV off in separate checks of changing the contact, and on the other eleven it was 0.30 eV off, against 0.58 eV for predicting none, with barriers that were 0.16 eV too low on average, and nearly 0.4 eV on ZnS, ZnTe and CdTe. The difference between two contacts on one III–V crystal was worse than predicting none, and so was that between two nitrides or other such compounds on Si or Ge. On Ge, counting a later comparison, six of the seven contacts that were calculated under 0.35 eV measure 0.49 to 0.60. The ordered alloys, InAs, GaSb, AlSb, AlP, BP, BAs, BeTe, CdSe, the polar faces of CdS, compound contacts on any of these but Si and Ge, hole barriers, interface energies and the effect of changing the face are unchecked.", "properties": {"electron barrier": {"bar": "missed, with an error in a change of 0.42 eV, against a bar of 0.40 and 1.50 for predicting no change, once two partly finished cases are counted", "least_change_taken_as_resolved": "0.45 eV"}}, "failed": {"a barrier's change between two contacts on one III–V crystal": "an error in a change of 0.22 eV, against a bar of 0.40 and 0.17 for predicting no change", "a barrier's change between two nitrides or other such compounds on Si or Ge": "an error in a change of 0.36 eV, against a bar of 0.40 and 0.26 for predicting no change"}}, "notes": ["arsenic's chemical potential is against its layers as r²SCAN relaxed them, which lie much further apart than in grey arsenic", "every interface is clean and at 0 K; the search lets the outer 3 to 4 Å of each crystal mix, which for a reactive metal can take up most or all of the contact, as that may be only 11 Å thick", "the search is short and can miss the lowest arrangement, and the barriers have no image lowering or band bending", "the k-mesh is shifted to leave out the zone's centre, so states at a band's very edge aren't sampled; a negative barrier means that the Fermi level lies in the band, and its size is rough", "VASP supplied the band edges' small steps from the k-mesh to the true extrema, and the spin–orbit shift", "the two mixed elements' chemical potentials differ as the energies of formation of GaAs and GaP do, or as nearly as the contact allows", "Ga₂AsP is an ordered crystal, which stands for the alloy with equal parts"], "caution": "Some of these results are doubtful; see the notes after them.", "electron_barrier_eV": 0.8, "hole_barrier_eV": 1.01, "hse06_band_gap_eV": 1.81, "interface_energy_J_per_m2": -0.98, "interface_energy_with_no_reservoir_J_per_m2": -0.8, "values_are": "means over the cells", "cells_without_a_result": 0, "barrier_standard_error_eV": 0.12, "barrier_standard_error_is": "from these cells' scatter", "chemical_potentials_against_the_elements_eV": {"Ga": -0.44, "As": -0.44, "P": -0.59, "Hf": 0.0}, "cells": [{"contact_face": "(0001)", "contact_strains_percent": [4.3, 0.3], "area_angstrom2": 46.3, "formula": "As12Ga26Hf26P15", "electron_barrier_eV": 0.68, "hole_barrier_eV": 1.13, "interface_energy_J_per_m2": -1.06, "rough_electron_barriers_at_the_semiconductors_upper_and_lower_faces_from_the_field_in_its_middle_eV": [0.85, 0.52], "depth_of_the_deepest_atom_whose_bonding_differs_from_the_bulks_angstrom": 4.0, "k_mesh": [6, 4, 1], "largest_force_eV_per_angstrom": 0.06, "relaxation_settled": true, "thickest_mixed_layer_angstrom": 4.3, "contact_atoms": 26, "contact_atoms_over_3.6_angstrom_from_the_semiconductors": 5, "structure_from_the_learned_potential": {"lattice_angstrom": [[3.93, 3.931, 0.0], [-7.861, 3.931, 0.0], [3.284, 0.601, 36.206]], "species": ["P", "Ga", "Hf", "Hf", "Hf", "P", "P", "Hf", "Hf", "Hf", "Ga", "Hf", "Ga", "As", "As", "As", "Ga", "Ga", "Ga", "P", "P", "P", "Ga", "Ga", "Ga", "As", "As", "As", "Ga", "Ga", "Ga", "P", "P", "P", "Ga", "Ga", "Ga", "As", "As", "As", "Ga", "Ga", "Ga", "P", "P", "P", "Ga", "Ga", "Ga", "As", "As", "As", "Ga", "Ga", "Ga", "Hf", "P", "Ga", "Hf", "Hf", "Hf", "Ga", "P", "P", "Hf", "Hf", "Hf", "Hf", "Hf", "Hf", "Hf", "Hf", "Hf", "Hf", "Hf", "Hf", "Hf", "Hf", "Hf"], "cartesian_positions_angstrom": [[0.984, 2.832, -15.316], [-3.167, 3.592, -14.78], [-1.345, 1.324, -14.814], [-6.032, 4.212, -14.55], [-0.654, 4.815, -14.399], [-0.18, 0.313, -12.782], [-4.857, 2.878, -12.76], [-3.576, 5.569, -12.667], [1.13, 2.846, -12.651], [-2.448, 2.129, -12.105], [-0.989, 4.472, -11.533], [-5.962, 4.206, -10.906], [2.722, 3.915, -10.538], [0.035, 2.165, -9.959], [-3.81, 5.855, -9.897], [-4.073, 2.237, -9.814], [-2.043, 2.005, -8.382], [1.956, 1.954, -8.313], [-1.967, 5.854, -8.22], [-5.906, 3.925, -6.943], [1.98, 3.946, -7.023], [-1.962, 3.894, -6.951], [-3.93, 3.931, -5.61], [0.0, 0.0, -5.61], [0.0, 3.931, -5.61], [-3.93, 5.896, -4.171], [0.0, 1.965, -4.171], [0.0, 5.896, -4.171], [-5.896, 5.896, -2.731], [-1.965, 1.965, -2.731], [-1.965, 5.896, -2.731], [-5.896, 3.931, -1.39], [1.965, 3.931, -1.39], [-1.965, 3.931, -1.39], [-3.93, 3.931, -0.048], [0.0, 0.0, -0.048], [0.0, 3.931, -0.048], [-3.93, 5.896, 1.39], [0.0, 1.965, 1.39], [0.0, 5.896, 1.39], [-5.896, 5.896, 2.83], [-1.965, 1.965, 2.83], [-1.965, 5.896, 2.83], [-5.896, 3.931, 4.172], [1.965, 3.931, 4.172], [-1.965, 3.931, 4.172], [-3.93, 3.931, 5.513], [0.0, 0.0, 5.513], [0.0, 3.931, 5.513], [-3.934, 5.867, 7.02], [0.019, 1.924, 6.943], [-0.083, 5.975, 6.994], [-1.948, 1.978, 8.345], [-5.986, 5.629, 8.506], [-2.036, 6.334, 8.608], [-3.813, 4.084, 9.291], [1.361, 3.912, 9.441], [-0.979, 4.042, 9.729], [-2.208, 6.042, 11.356], [1.942, 2.174, 11.304], [-2.301, 1.825, 11.328], [-4.072, 3.983, 11.994], [3.753, 3.987, 12.008], [-0.308, 4.144, 12.224], [1.741, 4.087, 13.952], [-3.895, 5.796, 14.053], [-0.681, 6.192, 14.141], [-1.795, 3.315, 14.128], [-6.783, 4.759, 14.138], [-2.038, 5.086, 16.586], [-2.858, 1.924, 16.726], [3.365, 3.469, 16.5], [-5.06, 4.146, 16.584], [0.219, 2.827, 16.432], [-4.599, 2.616, 19.844], [-1.458, 3.349, 19.15], [0.833, 1.005, 18.758], [-3.884, 5.555, 18.967], [1.76, 3.994, 19.053]]}, "structure_relaxed_in_r2scan": {"lattice_angstrom": [[3.93, 3.931, 0.0], [-7.861, 3.931, 0.0], [3.252, 0.602, 36.205]], "species": ["P", "Ga", "Hf", "Hf", "Hf", "P", "P", "Hf", "Hf", "Hf", "Ga", "Hf", "Ga", "As", "As", "As", "Ga", "Ga", "Ga", "P", "P", "P", "Ga", "Ga", "Ga", "As", "As", "As", "Ga", "Ga", "Ga", "P", "P", "P", "Ga", "Ga", "Ga", "As", "As", "As", "Ga", "Ga", "Ga", "P", "P", "P", "Ga", "Ga", "Ga", "As", "As", "As", "Ga", "Ga", "Ga", "Hf", "P", "Ga", "Hf", "Hf", "Hf", "Ga", "P", "P", "Hf", "Hf", "Hf", "Hf", "Hf", "Hf", "Hf", "Hf", "Hf", "Hf", "Hf", "Hf", "Hf", "Hf", "Hf"], "cartesian_positions_angstrom": [[1.038, 2.857, -15.297], [-3.137, 3.637, -14.764], [-1.297, 1.431, -14.82], [-5.971, 4.252, -14.596], [-0.61, 4.862, -14.416], [-0.116, 0.298, -12.884], [-4.8, 2.958, -12.792], [-3.486, 5.586, -12.657], [1.091, 2.848, -12.653], [-2.411, 2.219, -12.105], [-0.942, 4.551, -11.531], [-5.938, 4.248, -10.959], [2.72, 3.916, -10.648], [0.042, 2.172, -9.972], [-3.838, 5.897, -9.915], [-4.063, 2.281, -9.782], [-2.01, 2.005, -8.388], [1.972, 1.944, -8.313], [-1.987, 5.871, -8.236], [-5.905, 3.929, -6.93], [1.973, 3.94, -7.006], [-1.965, 3.904, -6.942], [-3.93, 3.931, -5.61], [0.0, 0.0, -5.61], [0.0, 3.931, -5.61], [-3.93, 5.896, -4.171], [0.0, 1.965, -4.171], [0.0, 5.896, -4.171], [-5.896, 5.896, -2.731], [-1.965, 1.965, -2.731], [-1.965, 5.896, -2.731], [-5.896, 3.931, -1.39], [1.965, 3.931, -1.39], [-1.965, 3.931, -1.39], [-3.93, 3.931, -0.048], [0.0, 0.0, -0.048], [0.0, 3.931, -0.048], [-3.93, 5.896, 1.39], [0.0, 1.965, 1.39], [0.0, 5.896, 1.39], [-5.896, 5.896, 2.83], [-1.965, 1.965, 2.83], [-1.965, 5.896, 2.83], [-5.896, 3.931, 4.172], [1.965, 3.931, 4.172], [-1.965, 3.931, 4.172], [-3.93, 3.931, 5.513], [0.0, 0.0, 5.513], [0.0, 3.931, 5.513], [-3.911, 5.878, 6.996], [0.01, 1.937, 6.933], [-0.095, 5.955, 6.988], [-1.96, 1.997, 8.353], [-5.96, 5.691, 8.468], [-2.043, 6.292, 8.647], [-3.879, 4.089, 9.332], [1.363, 3.94, 9.438], [-0.974, 4.005, 9.762], [-2.21, 6.006, 11.386], [1.988, 2.182, 11.285], [-2.353, 1.853, 11.351], [-4.14, 3.979, 12.008], [3.746, 3.977, 12.046], [-0.274, 4.055, 12.245], [1.798, 4.145, 14.014], [-3.907, 5.777, 14.06], [-0.648, 6.176, 14.158], [-1.804, 3.323, 14.16], [-6.784, 4.735, 14.198], [-2.025, 5.1, 16.612], [-2.856, 1.926, 16.767], [3.311, 3.335, 16.516], [-5.014, 4.094, 16.6], [0.194, 2.835, 16.435], [-4.498, 2.602, 19.707], [-1.421, 3.352, 19.15], [0.833, 1.004, 18.72], [-3.92, 5.597, 18.956], [1.727, 3.995, 19.032]]}}, {"contact_face": "(0001)", "contact_strains_percent": [0.3, -3.5], "area_angstrom2": 77.2, "formula": "As26Ga45Hf54P25", "electron_barrier_eV": 0.92, "hole_barrier_eV": 0.89, "interface_energy_J_per_m2": -0.9, "k_mesh": [6, 2, 1], "largest_force_eV_per_angstrom": 0.053, "relaxation_settled": true, "thickest_mixed_layer_angstrom": 3.5, "contact_atoms": 54, "contact_atoms_over_3.6_angstrom_from_the_semiconductors": 23, "structure_from_the_learned_potential": {"lattice_angstrom": [[3.93, 3.931, 0.0], [-11.791, 7.861, 0.0], [-2.622, 4.696, 41.172]], "species": ["Hf", "Hf", "Hf", "Hf", "Hf", "Hf", "Hf", "Hf", "Hf", "P", "P", "P", "P", "Hf", "Hf", "Hf", "Hf", "Hf", "P", "Hf", "Ga", "Hf", "Hf", "As", "Ga", "Hf", "Ga", "Ga", "Ga", "As", "As", "As", "As", "As", "Ga", "Ga", "Ga", "Ga", "Ga", "P", "P", "P", "P", "P", "Ga", "Ga", "Ga", "Ga", "Ga", "As", "As", "As", "As", "As", "Ga", "Ga", "Ga", "Ga", "Ga", "P", "P", "P", "P", "P", "Ga", "Ga", "Ga", "Ga", "Ga", "As", "As", "As", "As", "As", "Ga", "Ga", "Ga", "Ga", "Ga", "P", "P", "P", "P", "P", "Ga", "Ga", "Ga", "Ga", "Ga", "As", "As", "As", "As", "As", "Ga", "Ga", "Ga", "Ga", "Ga", "P", "P", "P", "P", "P", "Ga", "Ga", "Ga", "Ga", "Hf", "Ga", "Hf", "As", "As", "As", "Hf", "Hf", "Hf", "Hf", "Hf", "Hf", "Hf", "As", "As", "Hf", "Hf", "Hf", "Hf", "Hf", "Hf", "Hf", "Hf", "Hf", "Hf", "Hf", "Hf", "Hf", "Hf", "Hf", "Hf", "Hf", "Hf", "Hf", "Hf", "Hf", "Hf", "Hf", "Hf", "Hf", "Hf", "Hf"], "cartesian_positions_angstrom": [[-8.764, 6.715, -17.008], [0.898, 1.03, -16.954], [-5.423, 7.578, -16.927], [-6.517, 4.671, -16.841], [1.846, 4.159, -16.796], [-1.202, 3.472, -16.728], [-3.418, 5.406, -16.733], [-7.645, 9.649, -16.715], [-0.329, 6.393, -15.971], [-9.589, 10.095, -15.173], [-7.104, 7.179, -15.004], [-3.308, 7.163, -14.688], [-1.69, 1.913, -14.666], [-5.164, 9.215, -14.335], [-7.803, 11.712, -14.166], [-5.314, 5.295, -14.058], [0.494, 3.583, -13.907], [-2.415, 4.499, -13.879], [-0.34, 6.303, -13.355], [-8.707, 8.539, -13.443], [-6.295, 7.271, -12.375], [-3.623, 7.661, -12.019], [-2.015, 1.851, -12.006], [2.621, 3.159, -11.954], [0.892, 1.143, -11.75], [-6.284, 9.995, -11.701], [-4.606, 4.441, -11.511], [-0.507, 4.165, -11.343], [-8.216, 7.924, -10.764], [-0.025, 6.169, -9.963], [-7.931, 5.621, -9.88], [-3.916, 6.141, -9.823], [-0.073, 2.207, -9.739], [-7.788, 9.972, -9.493], [-5.884, 5.895, -8.387], [-1.981, 5.904, -8.364], [-2.073, 1.936, -8.336], [1.914, 1.995, -8.256], [-5.805, 9.713, -8.166], [-9.809, 7.848, -6.963], [-5.885, 3.935, -7.001], [-5.903, 7.765, -6.91], [1.94, 3.954, -6.942], [-1.961, 3.931, -7.007], [-7.861, 7.862, -5.61], [-3.93, 3.931, -5.61], [-3.93, 7.862, -5.61], [0.0, 0.0, -5.61], [0.0, 3.931, -5.61], [-7.861, 9.827, -4.171], [-3.93, 5.896, -4.171], [-7.861, 5.896, -4.171], [0.0, 1.965, -4.171], [0.0, 5.896, -4.171], [-9.826, 9.827, -2.731], [-5.896, 5.896, -2.731], [-5.896, 9.827, -2.731], [-1.965, 1.965, -2.731], [-1.965, 5.896, -2.731], [-9.826, 7.862, -1.39], [-5.896, 3.931, -1.39], [-5.896, 7.862, -1.39], [1.965, 3.931, -1.39], [-1.965, 3.931, -1.39], [-7.861, 7.862, -0.048], [-3.93, 3.931, -0.048], [-3.93, 7.862, -0.048], [0.0, 0.0, -0.048], [0.0, 3.931, -0.048], [-7.861, 9.827, 1.39], [-3.93, 5.896, 1.39], [-7.861, 5.896, 1.39], [0.0, 1.965, 1.39], [0.0, 5.896, 1.39], [-9.826, 9.827, 2.83], [-5.896, 5.896, 2.83], [-5.896, 9.827, 2.83], [-1.965, 1.965, 2.83], [-1.965, 5.896, 2.83], [-9.826, 7.862, 4.172], [-5.896, 3.931, 4.172], [-5.896, 7.862, 4.172], [1.965, 3.931, 4.172], [-1.965, 3.931, 4.172], [-7.861, 7.862, 5.513], [-3.93, 3.931, 5.513], [-3.93, 7.862, 5.513], [0.0, 0.0, 5.513], [0.0, 3.931, 5.513], [-7.788, 9.832, 6.986], [-4.013, 5.894, 7.003], [-7.896, 5.874, 6.996], [0.046, 1.983, 6.936], [0.011, 5.894, 6.887], [-1.949, 5.938, 8.267], [-1.956, 2.043, 8.262], [-9.772, 9.81, 8.351], [-6.003, 5.934, 8.52], [-5.869, 9.747, 8.545], [1.858, 4.067, 9.61], [-1.94, 7.778, 9.67], [-9.76, 7.894, 9.729], [-1.931, 3.978, 9.764], [-6.136, 7.787, 10.036], [-0.05, 0.19, 10.706], [-4.013, 4.466, 11.065], [0.046, 4.383, 11.161], [-8.155, 7.828, 11.57], [-1.981, 6.329, 11.805], [-4.873, 7.048, 11.948], [-2.205, 2.485, 11.942], [0.515, 2.059, 12.254], [-6.708, 5.012, 12.364], [-7.719, 10.278, 12.325], [-4.349, 4.541, 13.855], [0.026, 4.051, 14.0], [-9.319, 9.231, 14.118], [-5.881, 10.052, 14.142], [-6.806, 6.882, 14.262], [-0.621, 0.505, 14.157], [-3.844, 7.744, 14.449], [-1.801, 6.046, 14.527], [-2.38, 2.636, 14.553], [-7.374, 8.849, 16.589], [-10.474, 7.944, 16.598], [-2.877, 4.622, 16.655], [2.185, 3.186, 16.635], [0.132, 5.498, 16.695], [-8.22, 5.799, 16.77], [-0.711, 2.395, 16.729], [-5.152, 6.679, 16.876], [-2.0, 7.682, 16.832], [0.515, 3.631, 19.229], [-0.377, 0.548, 19.21], [-1.676, 5.804, 19.226], [-2.562, 2.766, 19.207], [-3.873, 7.991, 19.371], [-4.725, 4.953, 19.34], [-6.077, 10.139, 19.274], [-6.933, 7.11, 19.384], [-9.117, 9.269, 19.203], [-0.792, 2.314, 21.726], [2.302, 3.207, 21.753], [-2.957, 4.487, 21.811], [0.102, 5.425, 21.791], [-5.163, 6.782, 22.012], [-2.122, 7.582, 21.857], [-7.299, 8.933, 21.867], [-8.16, 5.903, 21.909], [-10.338, 8.03, 21.753]]}, "structure_relaxed_in_r2scan": {"lattice_angstrom": [[3.93, 3.931, 0.0], [-11.791, 7.861, 0.0], [-2.622, 4.658, 41.125]], "species": ["Hf", "Hf", "Hf", "Hf", "Hf", "Hf", "Hf", "Hf", "Hf", "P", "P", "P", "P", "Hf", "Hf", "Hf", "Hf", "Hf", "P", "Hf", "Ga", "Hf", "Hf", "As", "Ga", "Hf", "Ga", "Ga", "Ga", "As", "As", "As", "As", "As", "Ga", "Ga", "Ga", "Ga", "Ga", "P", "P", "P", "P", "P", "Ga", "Ga", "Ga", "Ga", "Ga", "As", "As", "As", "As", "As", "Ga", "Ga", "Ga", "Ga", "Ga", "P", "P", "P", "P", "P", "Ga", "Ga", "Ga", "Ga", "Ga", "As", "As", "As", "As", "As", "Ga", "Ga", "Ga", "Ga", "Ga", "P", "P", "P", "P", "P", "Ga", "Ga", "Ga", "Ga", "Ga", "As", "As", "As", "As", "As", "Ga", "Ga", "Ga", "Ga", "Ga", "P", "P", "P", "P", "P", "Ga", "Ga", "Ga", "Ga", "Hf", "Ga", "Hf", "As", "As", "As", "Hf", "Hf", "Hf", "Hf", "Hf", "Hf", "Hf", "As", "As", "Hf", "Hf", "Hf", "Hf", "Hf", "Hf", "Hf", "Hf", "Hf", "Hf", "Hf", "Hf", "Hf", "Hf", "Hf", "Hf", "Hf", "Hf", "Hf", "Hf", "Hf", "Hf", "Hf", "Hf", "Hf", "Hf", "Hf"], "cartesian_positions_angstrom": [[-8.774, 6.762, -16.948], [0.843, 1.077, -16.901], [-5.486, 7.618, -16.893], [-6.535, 4.683, -16.786], [1.797, 4.141, -16.802], [-1.237, 3.513, -16.761], [-3.424, 5.454, -16.75], [-7.679, 9.721, -16.786], [-0.279, 6.405, -16.018], [-9.56, 10.075, -15.151], [-7.101, 7.134, -14.931], [-3.347, 7.144, -14.641], [-1.602, 1.905, -14.724], [-5.162, 9.219, -14.282], [-7.806, 11.693, -14.122], [-5.3, 5.254, -14.01], [0.498, 3.559, -13.923], [-2.402, 4.485, -13.877], [-0.291, 6.24, -13.407], [-8.724, 8.512, -13.385], [-6.29, 7.254, -12.316], [-3.654, 7.7, -11.941], [-1.992, 1.848, -12.01], [2.578, 3.175, -11.949], [0.841, 1.178, -11.784], [-6.244, 10.052, -11.654], [-4.509, 4.425, -11.492], [-0.636, 4.24, -11.394], [-8.139, 7.897, -10.723], [-0.051, 6.187, -9.966], [-7.88, 5.628, -9.828], [-3.943, 6.119, -9.78], [-0.061, 2.249, -9.76], [-7.805, 9.981, -9.491], [-5.878, 5.889, -8.335], [-1.992, 5.895, -8.352], [-2.06, 1.934, -8.371], [1.902, 1.992, -8.245], [-5.802, 9.732, -8.178], [-9.809, 7.852, -6.952], [-5.887, 3.92, -6.975], [-5.902, 7.787, -6.899], [1.941, 3.958, -6.945], [-1.961, 3.917, -7.002], [-7.861, 7.862, -5.61], [-3.93, 3.931, -5.61], [-3.93, 7.862, -5.61], [0.0, 0.0, -5.61], [0.0, 3.931, -5.61], [-7.861, 9.827, -4.171], [-3.93, 5.896, -4.171], [-7.861, 5.896, -4.171], [0.0, 1.965, -4.171], [0.0, 5.896, -4.171], [-9.826, 9.827, -2.731], [-5.896, 5.896, -2.731], [-5.896, 9.827, -2.731], [-1.965, 1.965, -2.731], [-1.965, 5.896, -2.731], [-9.826, 7.862, -1.39], [-5.896, 3.931, -1.39], [-5.896, 7.862, -1.39], [1.965, 3.931, -1.39], [-1.965, 3.931, -1.39], [-7.861, 7.862, -0.048], [-3.93, 3.931, -0.048], [-3.93, 7.862, -0.048], [0.0, 0.0, -0.048], [0.0, 3.931, -0.048], [-7.861, 9.827, 1.39], [-3.93, 5.896, 1.39], [-7.861, 5.896, 1.39], [0.0, 1.965, 1.39], [0.0, 5.896, 1.39], [-9.826, 9.827, 2.83], [-5.896, 5.896, 2.83], [-5.896, 9.827, 2.83], [-1.965, 1.965, 2.83], [-1.965, 5.896, 2.83], [-9.826, 7.862, 4.172], [-5.896, 3.931, 4.172], [-5.896, 7.862, 4.172], [1.965, 3.931, 4.172], [-1.965, 3.931, 4.172], [-7.861, 7.862, 5.513], [-3.93, 3.931, 5.513], [-3.93, 7.862, 5.513], [0.0, 0.0, 5.513], [0.0, 3.931, 5.513], [-7.786, 9.831, 6.969], [-4.008, 5.892, 7.0], [-7.894, 5.874, 6.981], [0.039, 1.981, 6.928], [0.022, 5.9, 6.89], [-1.938, 5.945, 8.28], [-1.949, 2.049, 8.293], [-9.769, 9.831, 8.339], [-6.004, 5.932, 8.522], [-5.873, 9.725, 8.54], [1.857, 4.054, 9.606], [-1.98, 7.778, 9.672], [-9.774, 7.893, 9.673], [-1.905, 3.99, 9.766], [-6.154, 7.785, 10.027], [-0.044, 0.185, 10.689], [-4.051, 4.446, 11.05], [0.16, 4.406, 11.269], [-8.208, 7.848, 11.537], [-1.972, 6.269, 11.824], [-4.887, 7.057, 11.937], [-2.164, 2.647, 11.996], [0.517, 2.039, 12.243], [-6.664, 5.005, 12.329], [-7.711, 10.264, 12.297], [-4.346, 4.591, 13.865], [0.063, 4.014, 14.075], [-9.316, 9.198, 14.095], [-5.907, 10.036, 14.151], [-6.83, 6.88, 14.244], [-0.615, 0.486, 14.166], [-3.845, 7.76, 14.409], [-1.773, 6.056, 14.525], [-2.388, 2.649, 14.6], [-7.412, 8.84, 16.542], [-10.476, 7.924, 16.601], [-2.884, 4.635, 16.7], [2.145, 3.125, 16.612], [0.15, 5.484, 16.742], [-8.243, 5.812, 16.758], [-0.729, 2.411, 16.808], [-5.213, 6.667, 16.825], [-2.013, 7.677, 16.853], [0.534, 3.646, 19.238], [-0.39, 0.523, 19.2], [-1.675, 5.781, 19.226], [-2.593, 2.783, 19.21], [-3.886, 7.997, 19.322], [-4.713, 4.971, 19.3], [-6.08, 10.13, 19.265], [-6.948, 7.109, 19.371], [-9.125, 9.271, 19.197], [-0.816, 2.294, 21.745], [2.296, 3.195, 21.778], [-2.975, 4.484, 21.814], [0.094, 5.427, 21.812], [-5.171, 6.772, 21.973], [-2.133, 7.563, 21.826], [-7.312, 8.918, 21.86], [-8.166, 5.918, 21.905], [-10.348, 8.042, 21.736]]}}], "notes_on_the_results": {"notes": ["in cell 2 the two interfaces together are rich in the semiconductor's anions, as the search could choose among a face's endings and add atoms; a real contact with fewer to draw on could have another barrier", "in all of its cells the two crystals have mixed, so the interface isn't abrupt: the barrier there is that of the mixed layer found, and not of the contact's own crystal and face, and the interface energy includes the heat of that reaction, as far as this thin cell and short search let it go", "the search could add or remove atoms at the chemical potentials given, as if from a reservoir, and the interface energy includes what that gained; had the two crystals been their only source, with pure elements left over or the alloy's proportions shifted, the same cells would give −0.80 J/m², or less if those elements reacted in turn", "along (001) this ordered alloy is a stack of pure planes, and the search tried only three of each face's four endings, so which parent compound's layer meets the contact, and a surplus of up to a plane, may come from that limit or from only a slight preference"]}, "run_times": ["structure search with the learned potential PET-MAD, 2 runs (79 to 150 atoms): 552 to 817 s each on 16 vCPUs (AMD EPYC).", "r²SCAN relaxation in our DFT code, 2 runs (79 to 150 atoms): 218 to 800 s each on 16 vCPUs (AMD EPYC).", "r²SCAN single point in our DFT code (79 atoms): 637 s on 16 vCPUs (AMD EPYC).", "r²SCAN single point in our DFT code (150 atoms): 491 s on 16 vCPUs (AMD EPYC)."]}